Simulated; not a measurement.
{"formula": "CsPbPSe4", "space_group": "Pnma", "property": "relaxed structure and formation energy", "method": {"name": "r²SCAN+rVV10", "program": "dft"}, "notes": ["The values with spin–orbit coupling rest on a further run, with no atom moved. All the others leave it out. In our tests on four compounds of Pb, formation energies lay 0.12 eV per atom below measured enthalpies on average without the coupling, and 0.03 below with it.", "The hull is built from a list of measured and predicted phases of these elements, in the same method. Most of those were relaxed by a learned potential and then loosely by DFT, which in a few left the potential's cell as it was.", "Without spin–orbit coupling, which lowers free atoms of Tl, Pb, Bi and Po, the cohesive energy is too high.", "A label such as Se1 counts that element's sites, in the structure's order.", "The formation energy is relative to bcc Cs, fcc Pb, black P (measured enthalpies usually start from red P or else from white P, which lies higher) and trigonal Se.", "Our list of phases has no other structure of this formula, so none was compared.", "With spin–orbit coupling a gap in r²SCAN+rVV10 is usually too narrow, so it needn't be nearer the real one than the gap without."], "caution": "Some of these results are doubtful; see the notes after them.", "values": {"formation_energy_eV_per_atom": -0.703, "energy_above_hull_meV_per_atom": 0, "cohesive_energy_eV_per_atom": 3.31, "band_gap_eV": 1.91, "gap_is_direct": false, "least_direct_gap_eV": 1.92, "density_g_per_cm3": 5.24, "volume_Å3_per_atom": 31.08, "magnetic_order": "none", "formation_energy_with_spin_orbit_eV_per_atom": -0.668, "band_gap_with_spin_orbit_eV": 1.77, "least_direct_gap_with_spin_orbit_eV": 1.77, "dimensions_of_bonding": 3, "is_polar": false, "nearest_neighbours_Å": {"P–Se": 2.2, "Pb–Se": 3.01, "Cs–Se": 3.53}, "neighbours": {"Cs": "9 Se at 3.53 to 4.25 Å [2 more Se at 4.65 Å]", "Pb": "6 Se at 3.01 to 3.21 Å [distorted PbSe₆ trigonal prism; 2 more Se at 3.67 Å]", "P": "4 Se (1 at 2.20 and 3 at 2.21 Å)", "Se1": "1 P at 2.21 Å, 1 Pb at 3.01 Å (P–Se–Pb 88°) and 1 Cs at 3.53 Å", "Se2": "1 P at 2.20 Å, 1 Pb at 3.08 Å (P–Se–Pb 86°) and 4 Cs (2 at 3.66, 1 at 3.89 and 1 at 4.25 Å)", "Se3": "1 P at 2.21 Å, 2 Pb at 3.13 and 3.21 Å and 2 Cs at 3.69 and 3.77 Å"}, "shortest_distances_of_other_pairs_Å": {"Pb–P": 3.57, "Cs–P": 4.01}, "lowest_mixture_of_other_formulas": [{"formula": "Cs2PbP2Se6", "space_group": "P2_1/c", "share_of_atoms": 0.786, "formation_energy_eV_per_atom": -0.763, "structure_is_by_analogy": true}, {"formula": "PbSe", "space_group": "Fm-3m", "share_of_atoms": 0.143, "formation_energy_eV_per_atom": -0.669, "structure_is_from": "the Materials Project"}, {"formula": "Se", "share_of_atoms": 0.071}], "energy_above_that_mixture_meV_per_atom": -8}, "measured": ["Measured: band gap 2.08 eV (orthorhombic).", "Measured: density 5.226 g/cm³ (orthorhombic, calculated from X-ray cell).", "Measured: density 5.226 g/cm³ (orthorhombic, calculated from the cell, X-ray)."], "structure": {"cell": {"a": 18.29, "b": 7.077, "c": 6.723}, "sites": [["Cs", "4c", 0.2116, 0.25, 0.0106], ["Pb", "4c", 0.4798, 0.25, 0.7861], ["P", "4c", 0.4077, 0.25, 0.2789], ["Se", "4c", 0.0251, 0.25, 0.1444], ["Se", "4c", 0.3372, 0.25, 0.5432], ["Se", "8d", 0.114, 0.499, 0.5921]], "relaxed_in": "r²SCAN+rVV10", "before_relaxation": {"source": "a calculated one from the Materials Project", "space_group": "Pnma", "cell": {"a": 18.878, "b": 7.221, "c": 6.772}, "sites": [["Cs", "4c", 0.2075, 0.25, 0.0496], ["Pb", "4c", 0.4818, 0.25, 0.7902], ["P", "4c", 0.4054, 0.25, 0.282], ["Se", "4c", 0.0202, 0.25, 0.1486], ["Se", "4c", 0.3416, 0.25, 0.5556], ["Se", "8d", 0.1166, 0.5018, 0.5973]]}}, "notes_on_the_results": {"notes": ["DFT reaches this structure both by itself and after a learned potential has taken the relaxation's first steps. No distortion of lower symmetry was looked for, except any that an order of spins or orbitals brings, so the crystal may be unstable against one.", "In a separate calculation of its elastic constants at 0 K, a strain lowered the structure's energy, so it came out mechanically unstable. These values are for it undistorted.", "Through its 6 Se, Pb shares edges with 2 Pb and 2 P, and corners with 2 P. Through its 4 Se, P shares edges with 2 Pb, and corners with 2 Pb. That count leaves out Cs.", "The relaxed crystal is itself among the listed phases, one from the Materials Project, and the Materials Project or the COD lists a sample in its space group.", "No moments survive from a start with parallel spins.", "The band gap is indirect, from a point near k = (0.02, 0.28, 0.15) to the zone-boundary point k = (0, 0, 0.5). The least direct gap lies at the zone-boundary point k = (0, 0, 0.5). Here k is in the reciprocal axes of the conventional cell.", "Its band edges weren't searched for again with spin–orbit coupling, so its gap with that may be too wide.", "Spin–orbit coupling narrows the gap in r²SCAN+rVV10 little, if at all. In our tests on such compounds of Pb, Bi or Po, that gap was typically 20 to 30% narrower than HSE06's, which may itself be too wide."], "on_the_method": {"known_error": "On compounds with a large volume per atom in our tests, it missed measured formation enthalpies by 0.06 eV per atom and volumes by 1.7% on average. Its competing phases and elements may have used any of our builds. Put on one zero, their energies agreed within 0.13 meV per atom in nine of ten, but about one magnetic run in fifty ended in another state."}}, "run_times": {"relaxation_and_ground_state": ["The learned potential PET-MAD, first guess at the structure, which DFT may not use (28 atoms): 16 s on 4 vCPUs (AMD EPYC).", "r²SCAN+rVV10 single point, 3 runs (28 atoms): from 14 s (12 k-points, spin-polarised) to 23 s (50 k-points) on 16 vCPUs (Intel Xeon), summing to 51 s.", "r²SCAN+rVV10 single point (28 atoms, 8 k-points): 17 s on 4 vCPUs (Intel Xeon).", "r²SCAN+rVV10 relaxation, 2 runs (28 atoms): 19 s (8 k-points, 6 steps) and 28 s (12 k-points, 8 steps) on 16 vCPUs (Intel Xeon).", "r²SCAN+rVV10 single point with band energies, 3 runs (28 atoms, 12 k-points): from 26 s (bands at 23 k-points) to 37 s (bands at 39 k-points) on 16 vCPUs (Intel Xeon), summing to 96 s.", "r²SCAN+rVV10+SOC single point with band energies (28 atoms, 8 k-points, bands at 13 k-points): 67 s on 16 vCPUs (Intel Xeon).", "Together these used 72 vCPU-minutes."]}}